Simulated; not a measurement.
{"film": "amorphous In–Zn oxide (In:Zn = 5:1)", "defect": "an oxygen vacancy", "series": "Oxygen vacancies in amorphous In–Zn oxide (In:Zn = 5:1), from site to site", "method": "Plane-wave PAW DFT in our DFT code, at the one k-point (¼, ¼, ¼) and at the film's own fixed lattice. r²SCAN found the structures, with the middle of a smooth cutoff at 330 eV in the searches and then at 540 eV. HSE06, DD-PBE0 and HISS are single points at those structures, at 510 eV. DD-PBE0 has 1/ε∞ = 0.244 of exact exchange, by the film's calculated ε∞, and HISS is a double range-separated hybrid. An even number of electrons was relaxed without spin, and then tested for a lower magnetic state in r²SCAN, but in the hybrids only at saddles with a narrow gap. \"HSE06, relaxed\" is no single point, but has each structure converged again in HSE06. At each charge DFT relaxed starting structures about the site, and for a full shell that stayed there a learned potential proposed more. The lowest form at the site was taken, which needn't be the lowest in the cell. Where hops were searched, it then settled, step by step, into any lower minimum that it reaches with its electrons kept, either over less than 0.2 eV or, if that minimum is no hop away, by a way no higher than its lowest hop. Values are for the settled form unless they say otherwise. A vacancy lies at that O site of the perfect film which is left over when all O are matched to those by the least movement, so it can move while trapped electrons stay on some of the same metals. An ionised one often settles at another site, and its main level then includes that move. Annealing, which wasn't done, would let an ionised one find lower sites and the glass close up further about it, and so raise its levels. A formation energy has the Fermi level at the conduction edge, counts O from ½O₂ and H from ½H₂ at rest, and has Kumagai and Oba's correction for a charge's images. A level (q/q′) is the Fermi level at which those charges tie. Levels are counted from the same method's conduction edge in the perfect cell, with its atoms at rest, so a negative one is in the gap and a positive one in the band. That edge is at Γ, from a 2×2×2 mesh. Electrons that spread over more than a quarter of the atoms are the band's, and give no value. Atoms' shares and charges, lengths and harmonic wavenumbers are r²SCAN's. A free energy adds the ideal gas and three modes for each atom that comes or goes, and no other change in the film's vibrations or edges. To see whether the glass itself had relaxed, each full shell's form was undone, with any missing O put back in the best of up to 25 holes. A form one hop away wasn't, and may include such a gain. It's the end of one of the lowest few hops, and others may end lower. In, Ga and Zn count as bonded to O within 2.65, 2.35 and 2.5 Å, and to H within 2.45, 2.2 and 2.25. A bond to O is broken or made if it passes that by 0.15 Å on both sides. Coordinates are in Å from the O, the vacant site, the H or the middle of two H.", "film's_making": "The film is modelled by 7 cubic, periodic and stoichiometric cells of 174 atoms, with no surface and no hydrogen of their own. A learned potential cooled each from a melt, at 30 K/ps from 1,900 to 700 K, at no pressure. Most compositions were cooled more slowly, but those like this one then tend to crystallise. 1 more of this film's cells was dropped for beginning to crystallise. r²SCAN relaxed the cells to zero pressure, though a cube keeps a shear stress of about 1 GPa, and aged them: it put a vacancy (neutral, and +2) or a proton at each O, or a hydride beside each metal atom, relaxed, undid that and relaxed again, and kept any form that was over 0.04 eV lower with no O–O or metal–metal bond. A wider search can still find lower ones. A sputtered or ALD film isn't made so, and its structure may differ.", "known_errors": "At 34 sites r²SCAN's search was repeated with twice the effort and another seed. Of their 60 forms, 49 kept their energy within 0.05 eV. Seven came out lower, by up to 0.4 eV (about 30% of r²SCAN's gap), and four higher, by up to 0.75. Forms in five compositions were relaxed again in cells eight times as large, in r²SCAN at the lower cutoff and with no new search. Some bare vacancies then gave their electrons to the band, and fell by 0.4 to 1.5 eV (30% of r²SCAN's gap or more), so the small cell can hold forms that a film wouldn't. They were all three neutral ones whose filled level lay within 0.3 eV of the conduction edge, three of 13 from there to 0.7, and seven of nine at +1 within 0.6, but none of 13 deeper forms. With electrons kept at the defect, 39 levels moved by 0.05 eV (root mean square; 4% of that gap), and 81 formation energies by 0.06, but 20 others, in which more than five atoms move over 0.5 Å, by 0.18 (15%). At the same structures, 16 r²SCAN levels differed in VASP by 0.04 eV, and 40 formation energies by 0.07 (root mean squares; 3 and 5% of the gap). From each method's conduction edge, 29 levels lay on average 0.57 eV higher in r²SCAN than in the RPA with G₀W₀'s edge, and 0.40 higher in HSE06 (19 and 14% of G₀W₀'s gap). DD-PBE0's and HISS's differed from the RPA's by 2 and 5% of it (root mean squares), though their gaps are 17% wider. Where the ionised vacancy barely stays at its site, how far it settles depends on the search. ", "lab_check": "We found no measured thermodynamic level or formation energy of this defect in an amorphous film, so those and their trends with composition are unchecked. In crystalline ZnO, each method makes the vacancy deep, with no stable +1 charge, as is observed. Its filled level's depth there was 32% (1.0 eV) less than its absorption peak's energy in HSE06, which misses our bar of 0.8 eV, and 9 to 11% less in DD-PBE0 and HISS. With no bar set, 53 neutral vacancies' filled levels in amorphous InGaZnO₄ were compared with the mean optical depths of states in two sorts of transistor, which were put down to vacancies only by comparison with DFT. On average HSE06's were 17 and 31% too shallow, DD-PBE0's 36 and 13% too deep, and HISS's within 15%. HSE06's gap of amorphous InGaZnO₄ is 21% under measured ones, and DD-PBE0's and HISS's are 8 to 9% over.", "cell": {"atoms": "In60 Zn12 O102", "side_Å": 13.24, "film's_density_g/cm³": 6.63}, "site": "cell 6, site 133 (In3Zn), an O that was chosen at random, apart from its cell's others", "that_O_in_the_perfect_film": {"its_metals_(and_how_many_O_each_has)": "Zn at 2.02 Å (5 O), In at 2.11 Å (5 O), In at 2.18 Å (6 O), In at 2.19 Å (6 O)", "Bader_charge_e": -1.27, "electron's_potential_energy_over_the_mean_at_O_eV": -0.12, "atoms_within_3.5_Å_xyz": "O 0.00 0.00 0.00; Zn 0.02 1.43 1.42; In -1.84 -0.95 0.44; In 1.33 -1.37 1.06; In 0.89 1.08 -1.68; O 0.44 2.70 -0.21; O -1.83 0.58 1.99; O 2.77 -0.44 -0.22; O -1.50 -2.12 -1.35; O 1.54 0.01 2.53; O -0.92 -2.03 1.99; O 1.28 -0.72 -2.75; O -1.11 0.81 -2.89"}, "cell's_gap_eV": {"r²SCAN": 1.03, "HSE06": 2.03, "DD-PBE0": 2.66, "HISS": 2.93, "HSE06, relaxed": 2.12}, "calculated_static_permittivity_in_the_correction": 15.4, "charges": [{"charge": "+2", "starting_structures": "27, of which 10 went to another place or bonding", "has_settled_at_another_O_site": {"its_metals_(and_how_many_O_each_has)": "In at 2.10 Å (7 O), In at 2.15 Å (5 O), In at 2.33 Å (6 O), In at 2.35 Å (6 O)", "Bader_charge_e": -1.28, "electron's_potential_energy_over_the_mean_at_O_eV": 0.22}, "from_the_chosen_site_Å": 3.2, "film's_change": {"furthest_move": "O by 3.34 Å", "move_over_0.5_Å": "5 O and 1 In", "bonds_broken": "7 In–O", "bonds_made": "5 In–O and 1 Zn–O"}, "atoms_within_3.5_Å_xyz": "In 0.46 -2.02 -0.35; O -1.55 -1.41 -0.24; O 1.48 1.75 -0.66; In -2.27 0.33 0.79; O 1.17 -0.96 -2.12; O -1.24 1.97 1.22; In 0.35 1.13 -2.35; O 2.40 -1.38 0.27; In 0.63 2.90 1.02; In 2.56 0.19 1.82; O -0.23 -2.88 1.59; O 1.17 -0.82 3.04; O -1.16 -0.18 -3.16; O -3.19 0.69 -1.11", "formation_energy_eV": {"r²SCAN": 1.34, "HSE06": 1.28, "DD-PBE0": 1.86, "HISS": 2.13, "HSE06, relaxed": 1.35}, "of_which_the_images'_correction_in_r²SCAN_eV": 0.32, "formation_energy_at_the_chosen_site,_before_it_settles_eV": {"r²SCAN": 2.88, "HSE06": 2.99, "DD-PBE0": 3.56, "HISS": 4.13, "HSE06, relaxed": 3.04}}, {"charge": "+1", "starting_structures": "3, of which 3 gave electrons to the conduction band", "no_form": "r²SCAN found none here, and the hybrids weren't tried."}, {"charge": "0", "starting_structures": "35, of which 23 gave electrons to the conduction band", "trapped_electrons": {"of_the_highest_filled_level": "In with 4 O has 13% (and gains 0.49 e), In with 4 O has 12% (and gains 0.39 e)", "closest_of_those_metals": "In–In at 3.10 Å, against 3.25 in the perfect film"}, "film's_change": {"furthest_move": "O by 0.67 Å", "move_over_0.5_Å": "1 O"}, "atoms_within_3.5_Å_xyz": "In 1.29 -1.32 0.92; Zn 0.07 1.42 1.54; In -1.77 -1.06 0.48; In 1.01 1.15 -1.85; O 0.43 2.45 -0.21; O -1.73 0.55 1.96; O 2.68 -0.34 -0.33; O 1.46 0.10 2.41; O -1.47 -2.11 -1.38; O 1.29 -0.71 -2.78; O -1.08 0.80 -2.85; O -1.49 -2.33 2.13", "trapped_electrons'_Kohn–Sham_level_eV": {"r²SCAN": 0.03, "HSE06": -0.28, "DD-PBE0": -0.85, "HISS": -0.57, "HSE06, relaxed": -0.55}, "formation_energy_eV": {"r²SCAN": 3.61, "HSE06": 3.46, "DD-PBE0": 3.49, "HISS": 4.09, "HSE06, relaxed": 3.44}}], "level_(+2/0)_from_the_conduction_edge_eV": {"r²SCAN": 1.14, "HSE06": 1.09, "DD-PBE0": 0.82, "HISS": 0.98, "HSE06, relaxed": 1.04}, "stable_charge_at_the_conduction_edge,_before_any_hop": {"r²SCAN": "+2", "HSE06": "+2", "DD-PBE0": "+2", "HISS": "+2", "HSE06, relaxed": "+2"}, "those_methods_agree_on_it": true, "levels_with_every_charge_at_the_chosen_site_eV": {"(+2/0)": {"r²SCAN": 0.37, "HSE06": 0.24, "DD-PBE0": -0.03, "HISS": -0.02, "HSE06, relaxed": 0.2}}, "notes": ["At charge 0, in r²SCAN and HSE06, the highest filled level lies over the conduction edge or within 0.3 eV of it, so in a larger cell the band may take its electrons.", "At charge 0, r²SCAN's search found a way under 0.2 eV high on which it gives electrons to the conduction band."], "note_on_the_runs": "A run of rough relaxations has up to four, with the time of all and the steps of the longest.", "run_times": ["rough r²SCAN relaxations of a search, in our DFT code, 19 runs (173 to 174 atoms): 41 to 304 s each on 8 vCPUs (AMD EPYC, Intel Xeon).", "relaxations with a learned potential, and not DFT, 2 runs (173 atoms): 5 to 7 s each on one shared H100.", "rough r²SCAN relaxations of a search, in our DFT code, 10 runs (173 to 174 atoms): 184 to 3,362 s each on 4 vCPUs (AMD EPYC, Intel Xeon).", "r²SCAN relaxation and single point, in our DFT code, 5 runs (173 to 174 atoms): 203 to 823 s each on 8 vCPUs (AMD EPYC, Intel Xeon).", "single points in HSE06, DD-PBE0, HISS, with the search for lower states, in our DFT code, 4 runs (173 to 174 atoms): 43 to 54 s each on one H100.", "HSE06 relaxation and single point, in our DFT code, 4 runs (173 to 174 atoms): 22 to 35 s each on one H100.", "the molecule O₂ in each method, in our DFT code (2 atoms): 76 s on one H200.", "r²SCAN force constants by finite differences, in our DFT code (174 atoms): 306 s on 8 vCPUs (Intel Xeon).", "single points in r²SCAN, HSE06, DD-PBE0, HISS, with the search for lower states, in our DFT code (174 atoms): 137 s on one H100.", "single points in HSE06, with the search for lower states, in our DFT code (174 atoms): 40 s on one H100."]}